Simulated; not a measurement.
{"formula": "Cs2NiVSe4", "space_group": "C2/c", "property": "band gap", "method": {"name": "HSE06, without phonons or spin–orbit coupling", "program": "dft", "known_error": "In our tests on 44 magnetic insulators of 3d metals, HSE06 missed the measured gap, mostly an edge of absorption, by 0.7 eV on average, and was usually too wide."}, "notes": ["HSE06 can open a false gap in a magnetic chalcogenide, pnictide or intermetallic compound of V, Cr, Fe, Co or Ni that is really a metal, or make a real gap far too wide: in one of our tests three times the measured one.", "Coordinates of k are in the reciprocal axes of the conventional cell.", "The remaining notes are on the crystal's structure and ground state.", "r²SCAN's large moments can open a gap in a chalcogenide or pnictide of Fe, Co or Ni that is really a metal, as FeSe is, though a real gap may also be over twice as wide.", "r²SCAN+rVV10 can choose the wrong magnetic order, or give one to a crystal that really has none."], "values": {"band_gap_eV": 1.74, "gap_type": "indirect", "valence_top_at": "zone-boundary point k = (0.5, 0.5, −0.5)", "conduction_bottom_at": "Γ", "least_direct_gap_eV": 1.97, "least_direct_gap_at": "zone-boundary point k = (0.5, 0.5, −0.5)"}, "structure": {"cell": {"a": 14.535, "b": 5.567, "c": 13.568, "beta": 116.96}, "sites": [["Cs", "8f", 0.1785, 0.2486, 0.096], ["Ni", "4e", 0, 0.012, 0.25], ["V", "4e", 0, 0.4995, 0.25], ["Se", "8f", 0.0609, 0.2536, 0.6563], ["Se", "8f", 0.132, 0.2626, 0.3717]], "relaxed_in": "r²SCAN+rVV10", "starting_structure": "a guess, made by putting other elements into another crystal's structure, and relaxing or resizing it with learned potentials"}, "ground_state": {"method": "r²SCAN+rVV10", "program": "dft", "energy_above_hull_meV_per_atom": 0, "band_gap_eV": 0.49, "magnetic_order": "antiferromagnetic"}, "notes_on_the_results": {"notes": ["The remaining notes are on the crystal's structure and ground state.", "The crystal's relaxation began in space group Fddd with 16 atoms in the primitive cell, and didn't keep that symmetry."]}, "run_times": {"this_property": ["HSE06 single point with band energies (16 atoms, 18 k-points, bands at 6 k-points, spin-polarised): 2.7 min on 16 vCPUs (Intel Xeon)."]}}